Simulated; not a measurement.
{"series": "elimination from an adsorbed fragment, as the cover of the other sites changes (reaction: GeH₂* → Ge* + H₂(g); crystal: Si; face: (001)-2×1; top layers: with its top layer of Ge; bridging neighbouring atoms of two dimers in one row (Ge and Ge))", "what_changes": "the cover of the other sites", "about": "These values are gathered from the members' own records, and the series may have further members that aren't given here. A pair of members is compared in the methods that have both. The methods disagree on it if two put it in opposite orders, each by more than any stated margin, and it's otherwise too close to tell if one is within that margin. Signs are counted likewise. A percentage is null where the mean size is within the margin. Agreement between methods doesn't show that they're right.", "quantities": [{"quantity": "the barrier from the lowest earlier minimum on the surface to the saddle, in eV", "methods_and_checks": [{"for": ["H"], "about": "Plane-wave PAW DFT on slabs in the DFT code, with no zero-point terms. A learned potential proposed the structures, r²SCAN+rVV10 converged them, and any other method is a single point on those. This sort of step hasn't been checked against measurements. Where 17 of our saddles' energies from the gas were set against experiments, mostly for small molecules on silicon and metals, r²SCAN+rVV10 was off by 0.38 eV on average (70% of their mean size), and too low in 16. On the same structures the error was 0.30 eV (55%) in rev-vdW-DF2, 0.28 eV (51%) in RPBE. RPBE has no dispersion term, so can put a state that dispersion binds, as it does a large adsorbed molecule, far too high. The methods' agreement is therefore also counted without it. A value “on a cluster” is a hybrid's on the slab, corrected to the named method on a cluster that is cut from it, and so isn't independent of that hybrid's."}, {"for": ["none"], "about": "Plane-wave PAW DFT on slabs in the DFT code, with no zero-point terms. A learned potential proposed the structures, r²SCAN+rVV10 converged them, and any other method is a single point on those. This sort of step hasn't been checked against measurements. Where 17 of our saddles' energies from the gas were set against experiments, mostly for small molecules on silicon and metals, r²SCAN+rVV10 was off by 0.38 eV on average (70% of their mean size), and too low in 16. On the same structures the error was 0.30 eV (55%) in rev-vdW-DF2, 0.28 eV (51%) in RPBE. RPBE has no dispersion term, so can put a state that dispersion binds, as it does a large adsorbed molecule, far too high. The methods' agreement is therefore also counted without it."}], "members": [{"member": "H", "note": "Its own record lists a doubt.", "r²SCAN+rVV10": 1.63, "CCSD(T) on a cluster": 1.81, "HSE06-D3(BJ)": 1.7, "rev-vdW-DF2": 1.46, "RPBE": 1.5, "ωB97M-V": 1.82}, {"member": "none", "note": "Its own record lists a doubt.", "r²SCAN+rVV10": 1.41, "HSE06-D3(BJ)": 1.41, "rev-vdW-DF2": 1.21, "RPBE": 1.25}], "agreement": {"margin": 0.03, "all methods but CCSD(T) on a cluster and RPBE": {"on_each_member's_sign": {"agree": 2, "disagree": 0}, "on_each_pair's_order": {"agree": 1, "disagree": 0}}, "all methods": {"on_each_member's_sign": {"agree": 2, "disagree": 0}, "on_each_pair's_order": {"agree": 1, "disagree": 0}}, "HSE06-D3(BJ) against r²SCAN+rVV10": {"on_each_member's_sign": {"agree": 2, "disagree": 0}, "on_each_pair's_order": {"agree": 1, "disagree": 0}, "mean_difference": 0.035, "mean_absolute_difference_as_percent_of_the_mean_size": 2.3, "mean_absolute_difference_in_changes_between_members_as_percent_of_their_mean_size": 31.8}, "rev-vdW-DF2 against r²SCAN+rVV10": {"on_each_member's_sign": {"agree": 2, "disagree": 0}, "on_each_pair's_order": {"agree": 1, "disagree": 0}, "mean_difference": -0.185, "mean_absolute_difference_as_percent_of_the_mean_size": 12.2, "mean_absolute_difference_in_changes_between_members_as_percent_of_their_mean_size": 13.6}, "RPBE against r²SCAN+rVV10": {"on_each_member's_sign": {"agree": 2, "disagree": 0}, "on_each_pair's_order": {"agree": 1, "disagree": 0}, "mean_difference": -0.145, "mean_absolute_difference_as_percent_of_the_mean_size": 9.5, "mean_absolute_difference_in_changes_between_members_as_percent_of_their_mean_size": 13.6}}}, {"quantity": "the largest rise on the whole way from the reactants to the products, any desorption included, in eV", "methods_and_checks": [{"for": ["H"], "about": "Plane-wave PAW DFT on slabs in the DFT code, with no zero-point terms. A learned potential proposed the structures, r²SCAN+rVV10 converged them, and any other method is a single point on those. This sort of step hasn't been checked against measurements. Where 17 of our saddles' energies from the gas were set against experiments, mostly for small molecules on silicon and metals, r²SCAN+rVV10 was off by 0.38 eV on average (70% of their mean size), and too low in 16. On the same structures the error was 0.30 eV (55%) in rev-vdW-DF2, 0.28 eV (51%) in RPBE. RPBE has no dispersion term, so can put a state that dispersion binds, as it does a large adsorbed molecule, far too high. The methods' agreement is therefore also counted without it. A value “on a cluster” is a hybrid's on the slab, corrected to the named method on a cluster that is cut from it, and so isn't independent of that hybrid's."}, {"for": ["none"], "about": "Plane-wave PAW DFT on slabs in the DFT code, with no zero-point terms. A learned potential proposed the structures, r²SCAN+rVV10 converged them, and any other method is a single point on those. This sort of step hasn't been checked against measurements. Where 17 of our saddles' energies from the gas were set against experiments, mostly for small molecules on silicon and metals, r²SCAN+rVV10 was off by 0.38 eV on average (70% of their mean size), and too low in 16. On the same structures the error was 0.30 eV (55%) in rev-vdW-DF2, 0.28 eV (51%) in RPBE. RPBE has no dispersion term, so can put a state that dispersion binds, as it does a large adsorbed molecule, far too high. The methods' agreement is therefore also counted without it."}], "members": [{"member": "H", "note": "Its own record lists a doubt.", "r²SCAN+rVV10": 1.63, "CCSD(T) on a cluster": 1.81, "HSE06-D3(BJ)": 1.7, "rev-vdW-DF2": 1.46, "RPBE": 1.5, "ωB97M-V": 1.82}, {"member": "none", "note": "Its own record lists a doubt.", "r²SCAN+rVV10": 1.41, "HSE06-D3(BJ)": 1.41, "rev-vdW-DF2": 1.21, "RPBE": 1.25}], "agreement": {"margin": 0.03, "all methods but CCSD(T) on a cluster and RPBE": {"on_each_member's_sign": {"agree": 2, "disagree": 0}, "on_each_pair's_order": {"agree": 1, "disagree": 0}}, "all methods": {"on_each_member's_sign": {"agree": 2, "disagree": 0}, "on_each_pair's_order": {"agree": 1, "disagree": 0}}, "HSE06-D3(BJ) against r²SCAN+rVV10": {"on_each_member's_sign": {"agree": 2, "disagree": 0}, "on_each_pair's_order": {"agree": 1, "disagree": 0}, "mean_difference": 0.035, "mean_absolute_difference_as_percent_of_the_mean_size": 2.3, "mean_absolute_difference_in_changes_between_members_as_percent_of_their_mean_size": 31.8}, "rev-vdW-DF2 against r²SCAN+rVV10": {"on_each_member's_sign": {"agree": 2, "disagree": 0}, "on_each_pair's_order": {"agree": 1, "disagree": 0}, "mean_difference": -0.185, "mean_absolute_difference_as_percent_of_the_mean_size": 12.2, "mean_absolute_difference_in_changes_between_members_as_percent_of_their_mean_size": 13.6}, "RPBE against r²SCAN+rVV10": {"on_each_member's_sign": {"agree": 2, "disagree": 0}, "on_each_pair's_order": {"agree": 1, "disagree": 0}, "mean_difference": -0.145, "mean_absolute_difference_as_percent_of_the_mean_size": 9.5, "mean_absolute_difference_in_changes_between_members_as_percent_of_their_mean_size": 13.6}}}, {"quantity": "the reaction energy, in eV", "methods_and_checks": [{"for": ["H"], "about": "Plane-wave PAW DFT on slabs in the DFT code, with no zero-point terms. A learned potential proposed the structures, r²SCAN+rVV10 converged them, and any other method is a single point on those. This sort of step hasn't been checked against measurements. Where 17 of our saddles' energies from the gas were set against experiments, mostly for small molecules on silicon and metals, r²SCAN+rVV10 was off by 0.38 eV on average (70% of their mean size), and too low in 16. On the same structures the error was 0.30 eV (55%) in rev-vdW-DF2, 0.28 eV (51%) in RPBE. RPBE has no dispersion term, so can put a state that dispersion binds, as it does a large adsorbed molecule, far too high. The methods' agreement is therefore also counted without it. A value “on a cluster” is a hybrid's on the slab, corrected to the named method on a cluster that is cut from it, and so isn't independent of that hybrid's."}, {"for": ["none"], "about": "Plane-wave PAW DFT on slabs in the DFT code, with no zero-point terms. A learned potential proposed the structures, r²SCAN+rVV10 converged them, and any other method is a single point on those. This sort of step hasn't been checked against measurements. Where 17 of our saddles' energies from the gas were set against experiments, mostly for small molecules on silicon and metals, r²SCAN+rVV10 was off by 0.38 eV on average (70% of their mean size), and too low in 16. On the same structures the error was 0.30 eV (55%) in rev-vdW-DF2, 0.28 eV (51%) in RPBE. RPBE has no dispersion term, so can put a state that dispersion binds, as it does a large adsorbed molecule, far too high. The methods' agreement is therefore also counted without it."}], "members": [{"member": "H", "note": "Its own record lists a doubt.", "r²SCAN+rVV10": 0.56, "CCSD(T) on a cluster": 0.61, "HSE06-D3(BJ)": 0.6, "rev-vdW-DF2": 0.3, "RPBE": 0.27, "ωB97M-V": 0.73}, {"member": "none", "note": "Its own record lists a doubt.", "r²SCAN+rVV10": 0.45, "HSE06-D3(BJ)": 0.47, "rev-vdW-DF2": 0.18, "RPBE": 0.13}], "agreement": {"margin": 0.03, "all methods but CCSD(T) on a cluster and RPBE": {"on_each_member's_sign": {"agree": 2, "disagree": 0}, "on_each_pair's_order": {"agree": 1, "disagree": 0}}, "all methods": {"on_each_member's_sign": {"agree": 2, "disagree": 0}, "on_each_pair's_order": {"agree": 1, "disagree": 0}}, "HSE06-D3(BJ) against r²SCAN+rVV10": {"on_each_member's_sign": {"agree": 2, "disagree": 0}, "on_each_pair's_order": {"agree": 1, "disagree": 0}, "mean_difference": 0.03, "mean_absolute_difference_as_percent_of_the_mean_size": 5.9, "mean_absolute_difference_in_changes_between_members_as_percent_of_their_mean_size": 18.2}, "rev-vdW-DF2 against r²SCAN+rVV10": {"on_each_member's_sign": {"agree": 2, "disagree": 0}, "on_each_pair's_order": {"agree": 1, "disagree": 0}, "mean_difference": -0.265, "mean_absolute_difference_as_percent_of_the_mean_size": 52.5, "mean_absolute_difference_in_changes_between_members_as_percent_of_their_mean_size": 9.1}, "RPBE against r²SCAN+rVV10": {"on_each_member's_sign": {"agree": 2, "disagree": 0}, "on_each_pair's_order": {"agree": 1, "disagree": 0}, "mean_difference": -0.305, "mean_absolute_difference_as_percent_of_the_mean_size": 60.4, "mean_absolute_difference_in_changes_between_members_as_percent_of_their_mean_size": 27.3}}}]}